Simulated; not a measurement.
{"formula": "K2Pb3Cl8", "space_group": "C2/m", "property": "electric field gradients and quadrupole couplings", "method": {"name": "r²SCAN+rVV10", "program": "dft", "known_error": "In our tests on 74 crystals, 83 quadrupole couplings of various elements lay typically 10% from the measured ones, and within 25% four times in five, though small ones can be far off."}, "notes": ["The gradients are for atoms at rest. Vzz is the tensor's principal value of largest size. A coupling is the size of eQVzz/h, for the isotope's tabulated quadrupole moment Q (Stone, IAEA, INDC(NDS)-0833, 2021). A site's number counts its element's sites in the structure's order.", "Spin–orbit coupling is left out, which can move the gradients at and beside Pb. In our tests it moved some heavy elements' by next to nothing, and Bi's in Bi₂Se₃ by over half.", "We haven't compared a gradient at Pb1 and Pb2 with measurement, so the known error doesn't cover it.", "The remaining notes are on the crystal's structure and ground state.", "Without spin–orbit coupling, the gap in r²SCAN+rVV10 of a halide of Tl or Pb is typically about 10% too narrow.", "With spin–orbit coupling a gap in r²SCAN+rVV10 is usually too narrow, so it needn't be nearer the real one than the gap without."], "values": {"sites": {"K": {"Vzz_1e21_V_per_m2": -0.61, "asymmetry": 0.44, "isotope": "39K", "quadrupole_coupling_size_MHz": 0.892, "highest_NQR_line_MHz": 0.46}, "Pb1": {"Vzz_1e21_V_per_m2": 6.79, "asymmetry": 0.75}, "Pb2": {"Vzz_1e21_V_per_m2": 4.64, "asymmetry": 0.36}, "Cl1": {"Vzz_1e21_V_per_m2": -1.91, "asymmetry": 0.65, "Vzz_axis": "at 89° to its shortest bond (to Pb)", "isotope": "35Cl", "quadrupole_coupling_size_MHz": 3.78, "highest_NQR_line_MHz": 2.02}, "Cl2": {"Vzz_1e21_V_per_m2": -6.29, "asymmetry": 0.05, "Vzz_axis": "at 88° to its shortest bond (to Pb)", "isotope": "35Cl", "quadrupole_coupling_size_MHz": 12.4, "highest_NQR_line_MHz": 6.21}, "Cl3": {"Vzz_1e21_V_per_m2": -4.43, "asymmetry": 0.13, "Vzz_axis": "at 89° to its shortest bond (to Pb)", "isotope": "35Cl", "quadrupole_coupling_size_MHz": 8.75, "highest_NQR_line_MHz": 4.39}}}, "structure": {"cell": {"a": 15.239, "b": 8.548, "c": 7.221, "beta": 109.54}, "sites": [["K", "4i", 0.2686, 0, 0.8422], ["Pb", "2a", 0, 0, 0], ["Pb", "4h", 0, 0.2614, 0.5], ["Cl", "4i", 0.1125, 0, 0.4153], ["Cl", "4i", 0.3848, 0, 0.5604], ["Cl", "8j", 0.1164, 0.2295, 0.905]], "relaxed_in": "r²SCAN+rVV10", "starting_structure": "a calculated one from the Open Quantum Materials Database"}, "ground_state": {"method": "r²SCAN+rVV10", "program": "dft", "energy_above_hull_meV_per_atom": 71, "magnetic_order": "none"}, "notes_on_the_results": {"notes": ["By Löwdin's projections, Cl1's p orbital along the axis of Vzz holds 1.86 electrons, and the two across it 1.83 each on average; Cl2's p orbital along the axis of Vzz holds 1.94 electrons, and the two across it 1.80 each on average; Cl3's p orbital along the axis of Vzz holds 1.94 electrons, and the two across it 1.82 each on average. These counts move charge from anions to cations, so they compare only between sites with like neighbours, and to about 0.03 electron. In our tests an imbalance of under 0.2 electron followed the gradient poorly."]}, "run_times": {"this_property": ["r²SCAN+rVV10 single point with electric field gradients (13 atoms, 100 k-points): 16 s on 16 vCPUs (Intel Xeon).", "r²SCAN+rVV10 single point (13 atoms, 100 k-points): 32 s on 16 vCPUs (Intel Xeon).", "Together these used 13 vCPU-minutes."]}}